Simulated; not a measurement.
{"formula": "Rb4AgAuSb2", "space_group": "C2/m", "property": "orbital make-up of the electronic states", "method": {"name": "r²SCAN+rVV10, with Löwdin's projections of the states", "program": "our DFT code", "known_error": "In our tests on 61 crystals, our DFT code and VASP agreed within 0.05 eV on a centre and 1 point on a share nine times in ten, but another choice of orbitals often changes a share by 10 to 60% of itself, and typically moves a centre by 0.1 eV, or by 0.3 for an early metal's d and 0.7 for a metal's p."}, "notes": ["Our DFT code projects the states on free atoms' orbitals, made orthogonal by Löwdin's method, and our own script averages over energy, so counts and shares are approximate.", "A shell's centre is the mean energy of the middle 80% of its filled states, over all its element's atoms, and its marks are the means around their 10% and 90% points. Its count includes its share of the bonds, so a formally empty shell has one too.", "Energies are from the valence-band top, and states are counted down to −12 eV, or −17 for Rb 4p, Sb 5s and Sb 5p. A shell may have gaps between its marks, so its centre is a mean and needn't be a level. Weight in a distant band can pull a mark far out, and the centre too.", "The shares of the highest filled and the lowest empty state are means over any states that are degenerate with them. Those within 0.3 eV can differ, since a flatter band nearby can outweigh that state.", "These states are calculated without spin–orbit coupling, which would split Au 5d, Rb 4p and Sb 5p.", "The remaining notes are on the crystal's structure and ground state.", "The gap in r²SCAN+rVV10 is typically 20 to 30% too narrow, by our tests."], "caution": "Some of these results are doubtful; see the notes after them.", "values": {"filled_shells": {"Rb 4p": {"electrons_per_atom": 6.0, "centre_eV": -12.0, "lower_mark_eV": -12.2, "upper_mark_eV": -11.8}, "Ag 4d": {"electrons_per_atom": 9.9, "centre_eV": -3.97, "lower_mark_eV": -4.4, "upper_mark_eV": -3.3}, "Au 5d": {"electrons_per_atom": 9.8, "centre_eV": -3.48, "lower_mark_eV": -4.2, "upper_mark_eV": -2.8}, "Sb 5s": {"electrons_per_atom": 1.7, "centre_eV": -8.23, "lower_mark_eV": -8.8, "upper_mark_eV": -5.1}, "Sb 5p": {"electrons_per_atom": 4.5, "centre_eV": -1.06, "lower_mark_eV": -3.7, "upper_mark_eV": -0.1}}, "shares_within_0.3_eV_of_the_valence_band_top_percent": {"Sb 5p": 79, "Au 5d": 6, "Ag 4d": 2, "the rest": 13}, "shares_within_0.3_eV_of_the_conduction_band_bottom_percent": {"Sb 5p": 7, "Sb 5s": 1, "the rest": 91}, "shares_of_the_highest_filled_state_percent": {"Sb 5p": 82, "Au 5d": 6, "Ag 4d": 3, "the rest": 10}, "shares_of_the_lowest_empty_state_percent": {"Sb 5p": 2, "the rest": 98}}, "structure": {"cell": {"a": 8.196, "b": 10.88, "c": 6.551, "beta": 90.51}, "sites": [["Rb", "8j", 0.1587, 0.3308, 0.7459], ["Ag", "2a", 0, 0, 0], ["Au", "2c", 0, 0, 0.5], ["Sb", "4i", 0.258, 0, 0.7504]], "relaxed_in": "r²SCAN+rVV10", "starting_structure": "a calculated one from the Open Quantum Materials Database"}, "ground_state": {"method": "r²SCAN+rVV10", "program": "our DFT code", "energy_above_hull_meV_per_atom": 0, "magnetic_order": "none"}, "notes_on_the_results": {"notes": ["The highest energy at which Rb 4p holds most of the states is −11.72 eV, and the next band begins 2.70 eV above that.", "The rest of the states lies in shells that aren't named, such as most elements' outer s, or in no orbital, as between the atoms. At the conduction-band bottom it is so large that the named shells are a poor description. Most metals' empty p shells aren't projected on, so their neighbours' counts and shares take in part of that weight."]}, "run_times": {"this_property": ["Our DFT code, r²SCAN+rVV10 single point with density of states (8 atoms, 4×4×4 k-mesh, 9×9×9 k-mesh for the density of states): 36 s on 16 vCPUs (Intel Xeon)."]}}